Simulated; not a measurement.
{"formula": "CsCoO2", "space_group": "Cmce", "property": "infrared spectrum", "method": {"name": "r²SCAN+U (U = 2.3 eV on Co), from the harmonic vibrations at Γ and the Born charges, with those charges from Berry phases, and with the electronic permittivity in HSE06", "program": "dft", "known_error": "In our tests of r²SCAN on 200 measured infrared and Raman lines of 41 crystals, half of the frequencies were within 1.6% and nine in ten within 7%, soft ones worst, but no intensity was compared with a measurement; none of those tests was on a magnet."}, "notes": ["In our tests HSE06's electronic permittivity was 5% below the measured one in MnO, and 7 to 25% below PBEsol+U's in four oxides.", "By symmetry, the optical modes are 7Ag + 5B1g + 4B2g + 8B3g, seen in Raman spectra alone; 7B1u + 6B2u + 4B3u, seen in infrared spectra alone; and 4Au, seen in neither.", "Only a few kinds of bond are examined in naming a mode's motion, so it may also stretch others.", "The magnetic order has less symmetry than the atoms, and the modes are averaged over its domains, so any splitting that it causes is left out.", "The lines are at their harmonic, transverse frequencies, and a negative one is imaginary. Stability away from Γ wasn't calculated. Intensities are areas, averaged over directions and for a mole of the formula as it's written. A relative one has the largest as 100, and is null where symmetry forbids the line. Brackets give the direction of the field that is absorbed. Only the main shares of the kinetic energy are given.", "The remaining notes are on the crystal's structure and ground state.", "In our tests on oxides, the gap in r²SCAN with a U missed measured ones by 0.5 eV on average, and was about as often too wide as too narrow.", "r²SCAN+U can choose the wrong magnetic order, or give one to a crystal that really has none."], "caution": "Some of these results are doubtful; see the notes after them.", "structure": {"cell": {"a": 6.128, "b": 12.189, "c": 8.286}, "sites": [["Cs", "8f", 0, 0.1635, 0.073], ["Co", "8f", 0, 0.0485, 0.6481], ["O", "8e", 0.25, 0.4156, 0.25], ["O", "8f", 0, 0.099, 0.4306]], "relaxed_in": "r²SCAN+U (U = 2.3 eV on Co)", "starting_structure": "a calculated one from the Materials Project"}, "values": {"infrared_active_lines": 17, "strongest_line_cm-1": 667, "its_intensity_km_per_mol": 1476, "total_intensity_km_per_mol": 3108, "highest_polar_longitudinal_frequency_cm-1": 818, "lines": [{"frequency_cm-1": -28, "symmetry": "B2g", "relative_intensity": null, "raman_active": true, "kinetic_energy": "O 96%"}, {"frequency_cm-1": -21, "symmetry": "B1g", "relative_intensity": null, "raman_active": true, "kinetic_energy": "O 77%, Cs 18%"}, {"frequency_cm-1": 35, "symmetry": "Au", "relative_intensity": null, "raman_active": false, "kinetic_energy": "Cs 75%, O 20%"}, {"frequency_cm-1": 51, "symmetry": "B1u (∥ c)", "relative_intensity": 0, "raman_active": false, "kinetic_energy": "Cs 94%"}, {"frequency_cm-1": 57, "symmetry": "B3g", "relative_intensity": null, "raman_active": true, "kinetic_energy": "Cs 99%"}, {"frequency_cm-1": 60, "symmetry": "Ag", "relative_intensity": null, "raman_active": true, "kinetic_energy": "Cs 98%"}, {"frequency_cm-1": 60, "symmetry": "B1g", "relative_intensity": null, "raman_active": true, "kinetic_energy": "O 58%, Co 33%"}, {"frequency_cm-1": 72, "symmetry": "Ag", "relative_intensity": null, "raman_active": true, "kinetic_energy": "Cs 97%"}, {"frequency_cm-1": 73, "symmetry": "B3u (∥ a)", "relative_intensity": 2, "raman_active": false, "kinetic_energy": "Cs 39%, Co 37%, O 24%"}, {"frequency_cm-1": 73, "symmetry": "B2u (∥ b)", "relative_intensity": 0, "raman_active": false, "kinetic_energy": "Cs 97%"}, {"frequency_cm-1": 75, "symmetry": "B2g", "relative_intensity": null, "raman_active": true, "kinetic_energy": "Cs 92%"}, {"frequency_cm-1": 75, "symmetry": "B3g", "relative_intensity": null, "raman_active": true, "kinetic_energy": "Cs 100%"}, {"frequency_cm-1": 78, "symmetry": "B1g", "relative_intensity": null, "raman_active": true, "kinetic_energy": "Cs 73%, O 18%"}, {"frequency_cm-1": 82, "symmetry": "B2u (∥ b)", "relative_intensity": 3, "raman_active": false, "kinetic_energy": "Cs 40%, Co 32%, O 29%"}, {"frequency_cm-1": 84, "symmetry": "B1u (∥ c)", "relative_intensity": 2, "raman_active": false, "kinetic_energy": "Cs 41%, Co 38%, O 21%"}, {"frequency_cm-1": 96, "symmetry": "Au", "relative_intensity": null, "raman_active": false, "kinetic_energy": "O 63%, Cs 25%"}, {"frequency_cm-1": 104, "symmetry": "B3u (∥ a)", "relative_intensity": 0, "raman_active": false, "kinetic_energy": "O 97%"}, {"frequency_cm-1": 110, "symmetry": "B2g", "relative_intensity": null, "raman_active": true, "kinetic_energy": "O 83%"}, {"frequency_cm-1": 114, "symmetry": "Ag", "relative_intensity": null, "raman_active": true, "kinetic_energy": "Co 53%, O 44%"}, {"frequency_cm-1": 131, "symmetry": "B1u (∥ c)", "relative_intensity": 0, "raman_active": false, "kinetic_energy": "Co 72%, O 23%"}, {"frequency_cm-1": 155, "symmetry": "B3g", "relative_intensity": null, "raman_active": true, "kinetic_energy": "Co 63%, O 37%"}, {"frequency_cm-1": 168, "symmetry": "B2u (∥ b)", "relative_intensity": 0, "raman_active": false, "kinetic_energy": "Co 65%, O 31%"}, {"frequency_cm-1": 189, "symmetry": "B1g", "relative_intensity": null, "raman_active": true, "kinetic_energy": "O 63%, Co 37%"}, {"frequency_cm-1": 210, "symmetry": "B3g", "relative_intensity": null, "raman_active": true, "kinetic_energy": "Co 64%, O 35%"}, {"frequency_cm-1": 235, "symmetry": "Ag", "relative_intensity": null, "raman_active": true, "kinetic_energy": "Co 59%, O 40%"}, {"frequency_cm-1": 244, "symmetry": "B1u (∥ c)", "relative_intensity": 4, "raman_active": false, "kinetic_energy": "O 86%"}, {"frequency_cm-1": 247, "symmetry": "Au", "relative_intensity": null, "raman_active": false, "kinetic_energy": "O 100%"}, {"frequency_cm-1": 279, "symmetry": "B3u (∥ a)", "relative_intensity": 11, "raman_active": false, "kinetic_energy": "O 80%, Co 20%"}, {"frequency_cm-1": 295, "symmetry": "B3g", "relative_intensity": null, "raman_active": true, "kinetic_energy": "O 58%, Co 42%"}, {"frequency_cm-1": 317, "symmetry": "B2u (∥ b)", "relative_intensity": 2, "raman_active": false, "kinetic_energy": "O 69%, Co 31%"}, {"frequency_cm-1": 362, "symmetry": "Ag", "relative_intensity": null, "raman_active": true, "kinetic_energy": "Co 57%, O 42%"}, {"frequency_cm-1": 391, "symmetry": "B2g", "relative_intensity": null, "raman_active": true, "kinetic_energy": "Co 87%"}, {"frequency_cm-1": 397, "symmetry": "Au", "relative_intensity": null, "raman_active": false, "kinetic_energy": "Co 84%, O 16%"}, {"frequency_cm-1": 439, "symmetry": "B1u (∥ c)", "relative_intensity": 47, "raman_active": false, "kinetic_energy": "O 80%, Co 20%", "motion": "stretches Co–O"}, {"frequency_cm-1": 468, "symmetry": "Ag", "relative_intensity": null, "raman_active": true, "kinetic_energy": "O 88%", "motion": "stretches Co–O"}, {"frequency_cm-1": 470, "symmetry": "B3g", "relative_intensity": null, "raman_active": true, "kinetic_energy": "O 88%", "motion": "stretches Co–O"}, {"frequency_cm-1": 505, "symmetry": "B2u (∥ b)", "relative_intensity": 14, "raman_active": false, "kinetic_energy": "O 76%, Co 24%", "motion": "stretches Co–O"}, {"frequency_cm-1": 508, "symmetry": "B1u (∥ c)", "relative_intensity": 5, "raman_active": false, "kinetic_energy": "O 76%, Co 24%", "motion": "stretches Co–O"}, {"frequency_cm-1": 529, "symmetry": "B2u (∥ b)", "relative_intensity": 0, "raman_active": false, "kinetic_energy": "O 80%, Co 20%", "motion": "stretches Co–O"}, {"frequency_cm-1": 552, "symmetry": "B3g", "relative_intensity": null, "raman_active": true, "kinetic_energy": "O 87%", "motion": "stretches Co–O"}, {"frequency_cm-1": 573, "symmetry": "Ag", "relative_intensity": null, "raman_active": true, "kinetic_energy": "O 85%", "motion": "stretches Co–O"}, {"frequency_cm-1": 667, "symmetry": "B3u (∥ a)", "relative_intensity": 100, "raman_active": false, "kinetic_energy": "O 85%", "motion": "stretches Co–O"}, {"frequency_cm-1": 695, "symmetry": "B1g", "relative_intensity": null, "raman_active": true, "kinetic_energy": "O 84%, Co 16%", "motion": "stretches Co–O"}, {"frequency_cm-1": 762, "symmetry": "B1u (∥ c)", "relative_intensity": 19, "raman_active": false, "kinetic_energy": "O 98%", "motion": "stretches Co–O"}, {"frequency_cm-1": 801, "symmetry": "B3g", "relative_intensity": null, "raman_active": true, "kinetic_energy": "O 94%", "motion": "stretches Co–O"}]}, "ground_state": {"method": "r²SCAN+U", "program": "dft", "energy_above_hull_meV_per_atom": 0, "magnetic_order": "antiferromagnetic"}, "notes_on_the_results": {"notes": ["The Born charges, as means over directions and each element's atoms, are 1.37 for Cs, 2.96 for Co and −2.17 for O. A line's dipole needn't follow from the mean Born charges, since their principal values run from 1.13 to 4.17 for Co and from −5.21 to −1.00 for O.", "The lowest vibration at Γ, at 28i cm⁻¹, is too near zero to tell whether the crystal would distort."]}, "run_times": {"this_property": ["r²SCAN+U finite-difference Γ-point phonons with their ground state (16 atoms, 48 k-points, spin-polarised): 23 min on 16 vCPUs (Intel Xeon).", "r²SCAN+U single point with Berry-phase polarisation, 25 runs (16 atoms, 100 k-points, spin-polarised): 19 to 77 s each on 16 vCPUs, summing to 18 min.", "HSE06 single point (16 atoms, 20 k-points, spin-polarised): 21 min on 16 vCPUs (Intel Xeon).", "HSE06 DFPT permittivity and Born charges with their ground state (16 atoms, 20 k-points, further k-points of its own for the field's response, spin-polarised): 11 min on 32 vCPUs (Intel Xeon).", "Together these used 22 vCPU-hours."]}}